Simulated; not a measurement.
{"material": "amorphous Y₀.₉La₀.₁O₁.₅ on GaN", "family": "amorphous insulators on GaN and silicon carbide", "design": {"channel": "GaN", "host": "Y", "guest": "La", "share": 0.1, "nitrogen": 0}, "what": "one periodic stack of amorphous Y₀.₉La₀.₁O₁.₅ and GaN(0001), with two interfaces", "formula": "Ga120La4Y36H18N120O69", "method": "Quenched from the melt with the learned potential PET-MAD, and partly relaxed in r²SCAN with the channel's inner planes held. The barriers use this stack's line-up, HSE06 edges for the channel, and dielectric-dependent PBE0 edges for the vibrating glass. The channel is two mirrored halves, whose backs are capped with hydrogen and face each other across a gap.", "check_against_measurements": {"summary": "Barriers for holes were compared with 18 photoemission values from three groups, mostly of simple oxides on GaN. A change of insulator within one group's values was 0.63 eV off, against 1.03 eV for predicting no change, but among the metal oxides alone it was hardly better than predicting no change. Barriers for electrons failed the same check (1.6 eV off, no better than no change), and oxynitrides, the interface's own dipole and the other properties are unchecked.", "properties": {"barrier for holes": {"bar": "missed, with an error in a change of 0.63 eV, where 0.5 was allowed and predicting no change gives 1.03", "least_change_taken_as_resolved": "0.65 eV"}}, "failed": {"barrier for electrons": "an error in a change of 1.63 eV, against a bar of 0.50 and 1.60 for predicting no change"}}, "known_limit": "Against 12 measured cases on GaN and SiC, ten of this method's conduction edges were within about 0.8 eV, as often high as low. MgO's was about 3 eV too low, and that of an oxide of Al and Ti 1.5 eV too high. So a change in the barrier for electrons between insulators was no better than predicting none.", "caveats": ["By our own rule, a cell is partly crystallised if its cations' strongest Bragg peak is over half a perfect crystal's. Glassy ones have 0.15 to 0.4 of it, and some lie between.", "The hybrid's gaps of these glasses can miss those of real films by about 2 eV either way. Silica's is 9.9 eV against a measured 8.9 (Afanas'ev and Stesmans, 2000), and MgO's barriers on GaN are 2.3 eV for holes and 0.1 for electrons, against a measured 1.2 and 2.8 (Supardan and colleagues, 2019)."], "quench_ps": 13.8, "partly_crystallised": false, "strongest_bragg_peak_of_the_cations": 0.308, "barriers_ev": {"electrons": 1.133, "holes": 1.276}, "r2scan_gap_at_one_k_point_ev": 2.184, "largest_force_left_ev_angstrom": 0.05, "structure_from_learned_potential": {"lattice_angstrom": [[9.567, 5.524, 0.0], [-9.567, 5.524, 0.0], [0.0, 0.0, 46.008]], "sites_fractional": [["Ga", 0.9906, 0.4889, 0.6119], ["Ga", 0.17, 0.8364, 0.5987], ["Ga", 0.9998, 0.9954, 0.6079], ["Ga", 0.1709, 0.3405, 0.6087], ["Ga", 0.3348, 0.6675, 0.613], ["Ga", 0.3273, 0.1678, 0.611], ["Ga", 0.5019, 0.4995, 0.61], ["Ga", 0.661, 0.8287, 0.6094], ["Ga", 0.4991, 0.9979, 0.6085], ["Ga", 0.6631, 0.3268, 0.6114], ["Ga", 0.8352, 0.6653, 0.6099], ["Ga", 0.8413, 0.1594, 0.6135], ["N", 0.1631, 0.6625, 0.5978], ["N", 0.3347, 0.006, 0.5942], ["N", 0.1639, 0.1679, 0.5954], ["N", 0.338, 0.5063, 0.5957], ["N", 0.4952, 0.8298, 0.5954], ["N", 0.4978, 0.3291, 0.5964], ["N", 0.6693, 0.666, 0.5958], ["N", 0.8314, 0.9943, 0.5958], ["N", 0.6727, 0.1637, 0.5976], ["N", 0.8293, 0.4948, 0.5965], ["N", 0.9994, 0.8296, 0.5937], ["N", 0.9985, 0.3308, 0.5964], ["Ga", 0.1664, 0.6623, 0.5532], ["Ga", 0.3366, 0.0042, 0.5518], ["Ga", 0.1669, 0.1673, 0.5534], ["Ga", 0.3347, 0.5013, 0.5536], ["Ga", 0.4991, 0.8322, 0.5535], ["Ga", 0.5002, 0.3331, 0.554], ["Ga", 0.6668, 0.6666, 0.5536], ["Ga", 0.8324, 0.0, 0.5536], ["Ga", 0.6691, 0.1673, 0.5545], ["Ga", 0.8326, 0.499, 0.554], ["Ga", 0.997, 0.8327, 0.5515], ["Ga", 0.999, 0.3321, 0.554], ["N", 0.0, 0.5, 0.5395], ["N", 0.1667, 0.8333, 0.5395], ["N", 0.0, 0.0, 0.5395], ["N", 0.1667, 0.3333, 0.5395], ["N", 0.3333, 0.6667, 0.5395], ["N", 0.3333, 0.1667, 0.5395], ["N", 0.5, 0.5, 0.5395], ["N", 0.6667, 0.8333, 0.5395], ["N", 0.5, 0.0, 0.5395], ["N", 0.6667, 0.3333, 0.5395], ["N", 0.8333, 0.6667, 0.5395], ["N", 0.8333, 0.1667, 0.5395], ["Ga", 0.0, 0.5, 0.4969], ["Ga", 0.1667, 0.8333, 0.4969], ["Ga", 0.0, 0.0, 0.4969], ["Ga", 0.1667, 0.3333, 0.4969], ["Ga", 0.3333, 0.6667, 0.4969], ["Ga", 0.3333, 0.1667, 0.4969], ["Ga", 0.5, 0.5, 0.4969], ["Ga", 0.6667, 0.8333, 0.4969], ["Ga", 0.5, 0.0, 0.4969], ["Ga", 0.6667, 0.3333, 0.4969], ["Ga", 0.8333, 0.6667, 0.4969], ["Ga", 0.8333, 0.1667, 0.4969], ["N", 0.1667, 0.6667, 0.483], ["N", 0.3333, 1.0, 0.483], ["N", 0.1667, 0.1667, 0.483], ["N", 0.3333, 0.5, 0.483], ["N", 0.5, 0.8333, 0.483], ["N", 0.5, 0.3333, 0.483], ["N", 0.6667, 0.6667, 0.483], ["N", 0.8333, 1.0, 0.483], ["N", 0.6667, 0.1667, 0.483], ["N", 0.8333, 0.5, 0.483], ["N", 0.0, 0.8333, 0.483], ["N", 1.0, 0.3333, 0.483], ["Ga", 0.1667, 0.6667, 0.4405], ["Ga", 0.3333, 1.0, 0.4405], ["Ga", 0.1667, 0.1667, 0.4405], ["Ga", 0.3333, 0.5, 0.4405], ["Ga", 0.5, 0.8333, 0.4405], ["Ga", 0.5, 0.3333, 0.4405], ["Ga", 0.6667, 0.6667, 0.4405], ["Ga", 0.8333, 1.0, 0.4405], ["Ga", 0.6667, 0.1667, 0.4405], ["Ga", 0.8333, 0.5, 0.4405], ["Ga", 0.0, 0.8333, 0.4405], ["Ga", 1.0, 0.3333, 0.4405], ["N", 0.0, 0.5, 0.4266], ["N", 0.1667, 0.8333, 0.4266], ["N", 0.0, 0.0, 0.4266], ["N", 0.1667, 0.3333, 0.4266], ["N", 0.3333, 0.6667, 0.4266], ["N", 0.3333, 0.1667, 0.4266], ["N", 0.5, 0.5, 0.4266], ["N", 0.6667, 0.8333, 0.4266], ["N", 0.5, 0.0, 0.4266], ["N", 0.6667, 0.3333, 0.4266], ["N", 0.8333, 0.6667, 0.4266], ["N", 0.8333, 0.1667, 0.4266], ["Ga", 0.0, 0.5, 0.384], ["Ga", 0.1667, 0.8333, 0.384], ["Ga", 0.0, 0.0, 0.384], ["Ga", 0.1667, 0.3333, 0.384], ["Ga", 0.3333, 0.6667, 0.384], ["Ga", 0.3333, 0.1667, 0.384], ["Ga", 0.5, 0.5, 0.384], ["Ga", 0.6667, 0.8333, 0.384], ["Ga", 0.5, 0.0, 0.384], ["Ga", 0.6667, 0.3333, 0.384], ["Ga", 0.8333, 0.6667, 0.384], ["Ga", 0.8333, 0.1667, 0.384], ["N", 0.1667, 0.6667, 0.3701], ["N", 0.3333, 1.0, 0.3701], ["N", 0.1667, 0.1667, 0.3701], ["N", 0.3333, 0.5, 0.3701], ["N", 0.5, 0.8333, 0.3701], ["N", 0.5, 0.3333, 0.3701], ["N", 0.6667, 0.6667, 0.3701], ["N", 0.8333, 1.0, 0.3701], ["N", 0.6667, 0.1667, 0.3701], ["N", 0.8333, 0.5, 0.3701], ["N", 0.0, 0.8333, 0.3701], ["N", 1.0, 0.3333, 0.3701], ["H", 0.3333, 1.0, 0.348], ["H", 0.1667, 0.1667, 0.348], ["H", 0.3333, 0.5, 0.348], ["H", 0.5, 0.8333, 0.348], ["H", 0.6667, 0.6667, 0.348], ["H", 0.6667, 0.1667, 0.348], ["H", 0.8333, 0.5, 0.348], ["H", 0.0, 0.8333, 0.348], ["H", 1.0, 0.3333, 0.348], ["Ga", 0.0024, 0.5101, 0.002], ["Ga", 0.1682, 0.8433, 0.9997], ["Ga", 0.9842, 0.9906, 0.0013], ["Ga", 0.1748, 0.3265, 0.0009], ["Ga", 0.3257, 0.6657, 0.9998], ["Ga", 0.3455, 0.1722, 0.0001], ["Ga", 0.5017, 0.5064, 0.9996], ["Ga", 0.6651, 0.8333, 0.9999], ["Ga", 0.5062, 0.0003, 0.9977], ["Ga", 0.6708, 0.338, 0.9969], ["Ga", 0.8308, 0.6632, 0.0006], ["Ga", 0.8462, 0.1825, 0.999], ["N", 0.168, 0.6771, 0.0147], ["N", 0.3421, 0.0044, 0.0133], ["N", 0.1657, 0.1551, 0.0134], ["N", 0.3321, 0.5011, 0.0141], ["N", 0.4969, 0.8311, 0.013], ["N", 0.5062, 0.3407, 0.0133], ["N", 0.6679, 0.6702, 0.0144], ["N", 0.8278, 0.0057, 0.0141], ["N", 0.6714, 0.1711, 0.012], ["N", 0.8313, 0.4981, 0.0147], ["N", 0.9967, 0.8314, 0.0143], ["N", 0.0125, 0.3432, 0.0138], ["Ga", 0.1674, 0.6684, 0.0567], ["Ga", 0.335, 0.0005, 0.056], ["Ga", 0.1667, 0.1646, 0.0564], ["Ga", 0.3334, 0.5005, 0.0564], ["Ga", 0.4995, 0.8334, 0.0558], ["Ga", 0.5018, 0.3348, 0.056], ["Ga", 0.6668, 0.6671, 0.0564], ["Ga", 0.8321, 0.0009, 0.0565], ["Ga", 0.6672, 0.1675, 0.0552], ["Ga", 0.8322, 0.4991, 0.0566], ["Ga", 0.9998, 0.8326, 0.0565], ["Ga", 0.0016, 0.3344, 0.0564], ["N", 0.0, 0.5, 0.0704], ["N", 0.1667, 0.8333, 0.0704], ["N", 0.0, 0.0, 0.0704], ["N", 0.1667, 0.3333, 0.0704], ["N", 0.3333, 0.6667, 0.0704], ["N", 0.3333, 0.1667, 0.0704], ["N", 0.5, 0.5, 0.0704], ["N", 0.6667, 0.8333, 0.0704], ["N", 0.5, 0.0, 0.0704], ["N", 0.6667, 0.3333, 0.0704], ["N", 0.8333, 0.6667, 0.0704], ["N", 0.8333, 0.1667, 0.0704], ["Ga", 0.0, 0.5, 0.1129], ["Ga", 0.1667, 0.8333, 0.1129], ["Ga", 0.0, 0.0, 0.1129], ["Ga", 0.1667, 0.3333, 0.1129], ["Ga", 0.3333, 0.6667, 0.1129], ["Ga", 0.3333, 0.1667, 0.1129], ["Ga", 0.5, 0.5, 0.1129], ["Ga", 0.6667, 0.8333, 0.1129], ["Ga", 0.5, 0.0, 0.1129], ["Ga", 0.6667, 0.3333, 0.1129], ["Ga", 0.8333, 0.6667, 0.1129], ["Ga", 0.8333, 0.1667, 0.1129], ["N", 0.1667, 0.6667, 0.1268], ["N", 0.3333, 1.0, 0.1268], ["N", 0.1667, 0.1667, 0.1268], ["N", 0.3333, 0.5, 0.1268], ["N", 0.5, 0.8333, 0.1268], ["N", 0.5, 0.3333, 0.1268], ["N", 0.6667, 0.6667, 0.1268], ["N", 0.8333, 1.0, 0.1268], ["N", 0.6667, 0.1667, 0.1268], ["N", 0.8333, 0.5, 0.1268], ["N", 0.0, 0.8333, 0.1268], ["N", 1.0, 0.3333, 0.1268], ["Ga", 0.1667, 0.6667, 0.1694], ["Ga", 0.3333, 1.0, 0.1694], ["Ga", 0.1667, 0.1667, 0.1694], ["Ga", 0.3333, 0.5, 0.1694], ["Ga", 0.5, 0.8333, 0.1694], ["Ga", 0.5, 0.3333, 0.1694], ["Ga", 0.6667, 0.6667, 0.1694], ["Ga", 0.8333, 1.0, 0.1694], ["Ga", 0.6667, 0.1667, 0.1694], ["Ga", 0.8333, 0.5, 0.1694], ["Ga", 0.0, 0.8333, 0.1694], ["Ga", 1.0, 0.3333, 0.1694], ["N", 0.0, 0.5, 0.1833], ["N", 0.1667, 0.8333, 0.1833], ["N", 0.0, 0.0, 0.1833], ["N", 0.1667, 0.3333, 0.1833], ["N", 0.3333, 0.6667, 0.1833], ["N", 0.3333, 0.1667, 0.1833], ["N", 0.5, 0.5, 0.1833], ["N", 0.6667, 0.8333, 0.1833], ["N", 0.5, 0.0, 0.1833], ["N", 0.6667, 0.3333, 0.1833], ["N", 0.8333, 0.6667, 0.1833], ["N", 0.8333, 0.1667, 0.1833], ["Ga", 0.0, 0.5, 0.2258], ["Ga", 0.1667, 0.8333, 0.2258], ["Ga", 0.0, 0.0, 0.2258], ["Ga", 0.1667, 0.3333, 0.2258], ["Ga", 0.3333, 0.6667, 0.2258], ["Ga", 0.3333, 0.1667, 0.2258], ["Ga", 0.5, 0.5, 0.2258], ["Ga", 0.6667, 0.8333, 0.2258], ["Ga", 0.5, 0.0, 0.2258], ["Ga", 0.6667, 0.3333, 0.2258], ["Ga", 0.8333, 0.6667, 0.2258], ["Ga", 0.8333, 0.1667, 0.2258], ["N", 0.1667, 0.6667, 0.2397], ["N", 0.3333, 1.0, 0.2397], ["N", 0.1667, 0.1667, 0.2397], ["N", 0.3333, 0.5, 0.2397], ["N", 0.5, 0.8333, 0.2397], ["N", 0.5, 0.3333, 0.2397], ["N", 0.6667, 0.6667, 0.2397], ["N", 0.8333, 1.0, 0.2397], ["N", 0.6667, 0.1667, 0.2397], ["N", 0.8333, 0.5, 0.2397], ["N", 0.0, 0.8333, 0.2397], ["N", 1.0, 0.3333, 0.2397], ["H", 0.3333, 1.0, 0.2619], ["H", 0.1667, 0.1667, 0.2619], ["H", 0.3333, 0.5, 0.2619], ["H", 0.5, 0.8333, 0.2619], ["H", 0.6667, 0.6667, 0.2619], ["H", 0.6667, 0.1667, 0.2619], ["H", 0.8333, 0.5, 0.2619], ["H", 0.0, 0.8333, 0.2619], ["H", 1.0, 0.3333, 0.2619], ["O", 0.7702, 0.5735, 0.757], ["Y", 0.5271, 0.0116, 0.8669], ["O", 0.0079, 0.9725, 0.6469], ["Y", 0.4586, 0.1374, 0.676], ["O", 0.8088, 0.4853, 0.8754], ["Y", 0.6906, 0.5218, 0.6764], ["O", 0.9812, 0.7454, 0.9091], ["O", 0.5247, 0.5092, 0.7081], ["O", 0.5273, 0.001, 0.957], ["O", 0.0097, 0.5366, 0.9623], ["O", 0.9295, 0.292, 0.7245], ["O", 0.4123, 0.1732, 0.7218], ["Y", 0.2094, 0.1316, 0.7413], ["O", 0.173, 0.6914, 0.8471], ["O", 0.5145, 0.5061, 0.6494], ["O", 0.1974, 0.1757, 0.9053], ["Y", 0.6271, 0.7758, 0.8694], ["Y", 0.5038, 0.8663, 0.6795], ["O", 0.6833, 0.1534, 0.9036], ["O", 0.1938, 0.3629, 0.648], ["O", 0.5689, 0.8805, 0.8372], ["Y", 0.5486, 0.3815, 0.7415], ["O", 0.0426, 0.6855, 0.7116], ["O", 0.8643, 0.3777, 0.7963], ["O", 0.6535, 0.3148, 0.6517], ["Y", 0.8622, 0.3206, 0.8751], ["O", 0.1761, 0.8918, 0.9605], ["O", 0.6261, 0.2597, 0.7636], ["Y", 0.1497, 0.0764, 0.9456], ["O", 0.4445, 0.5581, 0.8518], ["O", 0.4324, 0.7745, 0.8932], ["O", 0.2237, 0.3069, 0.7073], ["O", 0.8807, 0.1536, 0.6531], ["Y", 0.8606, 0.0626, 0.7422], ["Y", 0.8621, 0.4292, 0.7495], ["Y", 0.8249, 0.8821, 0.6747], ["O", 0.8156, 0.6439, 0.9611], ["O", 0.6795, 0.341, 0.9562], ["Y", 0.0618, 0.5367, 0.8104], ["O", 0.6839, 0.8986, 0.7104], ["La", 0.1027, 0.7163, 0.6664], ["Y", 0.1043, 0.422, 0.9432], ["O", 0.6901, 0.0441, 0.7683], ["O", 0.4863, 0.5252, 0.9607], ["O", 0.9772, 0.6955, 0.8094], ["O", 0.3966, 0.8777, 0.7722], ["Y", 0.3564, 0.505, 0.6785], ["O", 0.7687, 0.7098, 0.8479], ["Y", 0.4735, 0.6858, 0.9346], ["Y", 0.256, 0.5604, 0.8706], ["Y", 0.8551, 0.5141, 0.932], ["O", 0.7331, 0.3993, 0.7084], ["O", 0.293, 0.6569, 0.9593], ["Y", 0.5657, 0.8564, 0.7924], ["O", 0.3561, 0.3328, 0.7649], ["O", 0.6425, 0.8289, 0.649], ["O", 0.7681, 0.9259, 0.9019], ["La", 0.2175, 0.7873, 0.9242], ["O", 0.1591, 0.9201, 0.7581], ["O", 0.427, 0.0829, 0.8337], ["O", 0.9418, 0.9697, 0.961], ["O", 0.3734, 0.6571, 0.7177], ["Y", 0.7642, 0.6622, 0.7996], ["O", 0.7164, 0.1774, 0.844], ["O", 0.6256, 0.1034, 0.6965], ["O", 0.6056, 0.4397, 0.8183], ["O", 0.8647, 0.682, 0.6495], ["Y", 0.9423, 0.7877, 0.7375], ["O", 0.3017, 0.1585, 0.6509], ["Y", 0.738, 0.041, 0.9373], ["O", 0.9805, 0.4895, 0.6523], ["O", 0.1892, 0.295, 0.961], ["Y", 0.6087, 0.7027, 0.7336], ["Y", 0.4041, 0.4449, 0.8088], ["O", 0.7839, 0.7176, 0.7041], ["Y", 0.2861, 0.1279, 0.8685], ["O", 0.3704, 0.1928, 0.9591], ["La", 0.1842, 0.416, 0.7474], ["Y", 0.3833, 0.3699, 0.9277], ["Y", 0.0688, 0.2349, 0.8167], ["Y", 0.117, 0.1705, 0.6701], ["O", 0.1179, 0.9392, 0.8477], ["O", 0.203, 0.443, 0.7988], ["O", 0.4873, 0.3012, 0.8943], ["Y", 0.8175, 0.7908, 0.9309], ["O", 0.6609, 0.8317, 0.9593], ["O", 0.2904, 0.491, 0.9125], ["O", 0.3226, 0.6742, 0.6535], ["O", 0.8924, 0.2222, 0.9592], ["Y", 0.8222, 0.287, 0.681], ["La", 0.2212, 0.9028, 0.8091], ["Y", 0.9748, 0.7224, 0.8606], ["O", 0.0062, 0.0104, 0.7116], ["O", 0.5443, 0.6473, 0.7824], ["Y", 0.5182, 0.1639, 0.9306], ["O", 0.8074, 0.8463, 0.7647], ["O", 0.4551, 0.9805, 0.6466], ["Y", 0.6144, 0.4868, 0.868], ["O", 0.6166, 0.623, 0.9052], ["O", 0.0551, 0.176, 0.7687], ["O", 0.2516, 0.2466, 0.8318], ["O", 0.355, 0.9995, 0.8989], ["Y", 0.6453, 0.2603, 0.8107], ["O", 0.3446, 0.9049, 0.7018], ["Y", 0.2423, 0.7615, 0.7374], ["O", 0.0283, 0.4804, 0.9055], ["O", 0.0963, 0.5679, 0.7616], ["O", 0.0497, 0.3785, 0.8477], ["Y", 0.5358, 0.066, 0.7403]]}, "structure_after_r2scan": {"lattice_angstrom": [[9.567, 5.524, 0.0], [-9.567, 5.524, 0.0], [0.0, 0.0, 46.008]], "sites_fractional": [["Ga", 0.9892, 0.4882, 0.6122], ["Ga", 0.1688, 0.8358, 0.599], ["Ga", 0.9985, 0.9945, 0.608], ["Ga", 0.1696, 0.3396, 0.6093], ["Ga", 0.335, 0.6662, 0.6133], ["Ga", 0.3263, 0.1673, 0.6114], ["Ga", 0.5019, 0.4993, 0.6104], ["Ga", 0.6621, 0.8295, 0.6093], ["Ga", 0.4973, 0.9969, 0.6088], ["Ga", 0.6619, 0.3253, 0.6114], ["Ga", 0.8335, 0.6647, 0.6104], ["Ga", 0.8405, 0.1594, 0.6133], ["N", 0.1628, 0.662, 0.5981], ["N", 0.3336, 0.0056, 0.5944], ["N", 0.1631, 0.1674, 0.5957], ["N", 0.3374, 0.5049, 0.5961], ["N", 0.4948, 0.8294, 0.5956], ["N", 0.4971, 0.3288, 0.5967], ["N", 0.6685, 0.6656, 0.5958], ["N", 0.8315, 0.9949, 0.5956], ["N", 0.6712, 0.1625, 0.5976], ["N", 0.8283, 0.4945, 0.5968], ["N", 0.998, 0.8284, 0.5938], ["N", 0.9983, 0.3312, 0.5965], ["Ga", 0.1664, 0.6621, 0.5534], ["Ga", 0.3365, 0.0043, 0.552], ["Ga", 0.1669, 0.1674, 0.5536], ["Ga", 0.3346, 0.501, 0.5539], ["Ga", 0.4992, 0.8322, 0.5536], ["Ga", 0.5, 0.3331, 0.5542], ["Ga", 0.6666, 0.6664, 0.5537], ["Ga", 0.8324, 0.0001, 0.5536], ["Ga", 0.6688, 0.167, 0.5546], ["Ga", 0.8322, 0.4989, 0.5543], ["Ga", 0.9967, 0.8325, 0.5517], ["Ga", 0.9991, 0.3322, 0.5541], ["N", 0.0, 0.5, 0.5395], ["N", 0.1667, 0.8333, 0.5395], ["N", 0.0, 0.0, 0.5395], ["N", 0.1667, 0.3333, 0.5395], ["N", 0.3333, 0.6667, 0.5395], ["N", 0.3333, 0.1667, 0.5395], ["N", 0.5, 0.5, 0.5395], ["N", 0.6667, 0.8333, 0.5395], ["N", 0.5, 0.0, 0.5395], ["N", 0.6667, 0.3333, 0.5395], ["N", 0.8333, 0.6667, 0.5395], ["N", 0.8333, 0.1667, 0.5395], ["Ga", 0.0, 0.5, 0.4969], ["Ga", 0.1667, 0.8333, 0.4969], ["Ga", 0.0, 0.0, 0.4969], ["Ga", 0.1667, 0.3333, 0.4969], ["Ga", 0.3333, 0.6667, 0.4969], ["Ga", 0.3333, 0.1667, 0.4969], ["Ga", 0.5, 0.5, 0.4969], ["Ga", 0.6667, 0.8333, 0.4969], ["Ga", 0.5, 0.0, 0.4969], ["Ga", 0.6667, 0.3333, 0.4969], ["Ga", 0.8333, 0.6667, 0.4969], ["Ga", 0.8333, 0.1667, 0.4969], ["N", 0.1667, 0.6667, 0.483], ["N", 0.3333, 1.0, 0.483], ["N", 0.1667, 0.1667, 0.483], ["N", 0.3333, 0.5, 0.483], ["N", 0.5, 0.8333, 0.483], ["N", 0.5, 0.3333, 0.483], ["N", 0.6667, 0.6667, 0.483], ["N", 0.8333, 1.0, 0.483], ["N", 0.6667, 0.1667, 0.483], ["N", 0.8333, 0.5, 0.483], ["N", 0.0, 0.8333, 0.483], ["N", 1.0, 0.3333, 0.483], ["Ga", 0.1667, 0.6667, 0.4405], ["Ga", 0.3333, 1.0, 0.4405], ["Ga", 0.1667, 0.1667, 0.4405], ["Ga", 0.3333, 0.5, 0.4405], ["Ga", 0.5, 0.8333, 0.4405], ["Ga", 0.5, 0.3333, 0.4405], ["Ga", 0.6667, 0.6667, 0.4405], ["Ga", 0.8333, 1.0, 0.4405], ["Ga", 0.6667, 0.1667, 0.4405], ["Ga", 0.8333, 0.5, 0.4405], ["Ga", 0.0, 0.8333, 0.4405], ["Ga", 1.0, 0.3333, 0.4405], ["N", 0.0, 0.5, 0.4266], ["N", 0.1667, 0.8333, 0.4266], ["N", 0.0, 0.0, 0.4266], ["N", 0.1667, 0.3333, 0.4266], ["N", 0.3333, 0.6667, 0.4266], ["N", 0.3333, 0.1667, 0.4266], ["N", 0.5, 0.5, 0.4266], ["N", 0.6667, 0.8333, 0.4266], ["N", 0.5, 0.0, 0.4266], ["N", 0.6667, 0.3333, 0.4266], ["N", 0.8333, 0.6667, 0.4266], ["N", 0.8333, 0.1667, 0.4266], ["Ga", 0.0, 0.5, 0.384], ["Ga", 0.1667, 0.8333, 0.384], ["Ga", 0.0, 0.0, 0.384], ["Ga", 0.1667, 0.3333, 0.384], ["Ga", 0.3333, 0.6667, 0.384], ["Ga", 0.3333, 0.1667, 0.384], ["Ga", 0.5, 0.5, 0.384], ["Ga", 0.6667, 0.8333, 0.384], ["Ga", 0.5, 0.0, 0.384], ["Ga", 0.6667, 0.3333, 0.384], ["Ga", 0.8333, 0.6667, 0.384], ["Ga", 0.8333, 0.1667, 0.384], ["N", 0.1667, 0.6667, 0.3701], ["N", 0.3333, 1.0, 0.3701], ["N", 0.1667, 0.1667, 0.3701], ["N", 0.3333, 0.5, 0.3701], ["N", 0.5, 0.8333, 0.3701], ["N", 0.5, 0.3333, 0.3701], ["N", 0.6667, 0.6667, 0.3701], ["N", 0.8333, 1.0, 0.3701], ["N", 0.6667, 0.1667, 0.3701], ["N", 0.8333, 0.5, 0.3701], ["N", 0.0, 0.8333, 0.3701], ["N", 1.0, 0.3333, 0.3701], ["H", 0.3333, 1.0, 0.348], ["H", 0.1667, 0.1667, 0.348], ["H", 0.3333, 0.5, 0.348], ["H", 0.5, 0.8333, 0.348], ["H", 0.6667, 0.6667, 0.348], ["H", 0.6667, 0.1667, 0.348], ["H", 0.8333, 0.5, 0.348], ["H", 0.0, 0.8333, 0.348], ["H", 1.0, 0.3333, 0.348], ["Ga", 0.0023, 0.5097, 0.0019], ["Ga", 0.1687, 0.8417, 0.0001], ["Ga", 0.9843, 0.9909, 0.001], ["Ga", 0.1747, 0.3248, 0.0008], ["Ga", 0.326, 0.6648, 0.9999], ["Ga", 0.3442, 0.1711, 0.0004], ["Ga", 0.5012, 0.5054, 0.9996], ["Ga", 0.6643, 0.8319, 0.0002], ["Ga", 0.5059, 1.0, 0.9983], ["Ga", 0.67, 0.3372, 0.9973], ["Ga", 0.8307, 0.6632, 0.0005], ["Ga", 0.8455, 0.1822, 0.9991], ["N", 0.1681, 0.6758, 0.0148], ["N", 0.342, 0.004, 0.0136], ["N", 0.1652, 0.1542, 0.0136], ["N", 0.3317, 0.5, 0.0142], ["N", 0.4967, 0.8303, 0.0133], ["N", 0.5055, 0.3398, 0.0134], ["N", 0.6677, 0.6693, 0.0145], ["N", 0.8278, 0.0052, 0.014], ["N", 0.6715, 0.1711, 0.0125], ["N", 0.8316, 0.4982, 0.0146], ["N", 0.997, 0.8316, 0.0141], ["N", 0.0127, 0.3429, 0.0137], ["Ga", 0.1673, 0.6682, 0.0567], ["Ga", 0.335, 0.0005, 0.056], ["Ga", 0.1666, 0.1645, 0.0564], ["Ga", 0.3332, 0.5003, 0.0563], ["Ga", 0.4994, 0.8331, 0.0559], ["Ga", 0.5017, 0.3348, 0.0559], ["Ga", 0.6667, 0.6669, 0.0565], ["Ga", 0.832, 0.0008, 0.0564], ["Ga", 0.6672, 0.1676, 0.0553], ["Ga", 0.8321, 0.4992, 0.0566], ["Ga", 0.9996, 0.8327, 0.0564], ["Ga", 0.0018, 0.3346, 0.0563], ["N", 0.0, 0.5, 0.0704], ["N", 0.1667, 0.8333, 0.0704], ["N", 0.0, 0.0, 0.0704], ["N", 0.1667, 0.3333, 0.0704], ["N", 0.3333, 0.6667, 0.0704], ["N", 0.3333, 0.1667, 0.0704], ["N", 0.5, 0.5, 0.0704], ["N", 0.6667, 0.8333, 0.0704], ["N", 0.5, 0.0, 0.0704], ["N", 0.6667, 0.3333, 0.0704], ["N", 0.8333, 0.6667, 0.0704], ["N", 0.8333, 0.1667, 0.0704], ["Ga", 0.0, 0.5, 0.1129], ["Ga", 0.1667, 0.8333, 0.1129], ["Ga", 0.0, 0.0, 0.1129], ["Ga", 0.1667, 0.3333, 0.1129], ["Ga", 0.3333, 0.6667, 0.1129], ["Ga", 0.3333, 0.1667, 0.1129], ["Ga", 0.5, 0.5, 0.1129], ["Ga", 0.6667, 0.8333, 0.1129], ["Ga", 0.5, 0.0, 0.1129], ["Ga", 0.6667, 0.3333, 0.1129], ["Ga", 0.8333, 0.6667, 0.1129], ["Ga", 0.8333, 0.1667, 0.1129], ["N", 0.1667, 0.6667, 0.1268], ["N", 0.3333, 1.0, 0.1268], ["N", 0.1667, 0.1667, 0.1268], ["N", 0.3333, 0.5, 0.1268], ["N", 0.5, 0.8333, 0.1268], ["N", 0.5, 0.3333, 0.1268], ["N", 0.6667, 0.6667, 0.1268], ["N", 0.8333, 1.0, 0.1268], ["N", 0.6667, 0.1667, 0.1268], ["N", 0.8333, 0.5, 0.1268], ["N", 0.0, 0.8333, 0.1268], ["N", 1.0, 0.3333, 0.1268], ["Ga", 0.1667, 0.6667, 0.1694], ["Ga", 0.3333, 1.0, 0.1694], ["Ga", 0.1667, 0.1667, 0.1694], ["Ga", 0.3333, 0.5, 0.1694], ["Ga", 0.5, 0.8333, 0.1694], ["Ga", 0.5, 0.3333, 0.1694], ["Ga", 0.6667, 0.6667, 0.1694], ["Ga", 0.8333, 1.0, 0.1694], ["Ga", 0.6667, 0.1667, 0.1694], ["Ga", 0.8333, 0.5, 0.1694], ["Ga", 0.0, 0.8333, 0.1694], ["Ga", 1.0, 0.3333, 0.1694], ["N", 0.0, 0.5, 0.1833], ["N", 0.1667, 0.8333, 0.1833], ["N", 0.0, 0.0, 0.1833], ["N", 0.1667, 0.3333, 0.1833], ["N", 0.3333, 0.6667, 0.1833], ["N", 0.3333, 0.1667, 0.1833], ["N", 0.5, 0.5, 0.1833], ["N", 0.6667, 0.8333, 0.1833], ["N", 0.5, 0.0, 0.1833], ["N", 0.6667, 0.3333, 0.1833], ["N", 0.8333, 0.6667, 0.1833], ["N", 0.8333, 0.1667, 0.1833], ["Ga", 0.0, 0.5, 0.2258], ["Ga", 0.1667, 0.8333, 0.2258], ["Ga", 0.0, 0.0, 0.2258], ["Ga", 0.1667, 0.3333, 0.2258], ["Ga", 0.3333, 0.6667, 0.2258], ["Ga", 0.3333, 0.1667, 0.2258], ["Ga", 0.5, 0.5, 0.2258], ["Ga", 0.6667, 0.8333, 0.2258], ["Ga", 0.5, 0.0, 0.2258], ["Ga", 0.6667, 0.3333, 0.2258], ["Ga", 0.8333, 0.6667, 0.2258], ["Ga", 0.8333, 0.1667, 0.2258], ["N", 0.1667, 0.6667, 0.2397], ["N", 0.3333, 1.0, 0.2397], ["N", 0.1667, 0.1667, 0.2397], ["N", 0.3333, 0.5, 0.2397], ["N", 0.5, 0.8333, 0.2397], ["N", 0.5, 0.3333, 0.2397], ["N", 0.6667, 0.6667, 0.2397], ["N", 0.8333, 1.0, 0.2397], ["N", 0.6667, 0.1667, 0.2397], ["N", 0.8333, 0.5, 0.2397], ["N", 0.0, 0.8333, 0.2397], ["N", 1.0, 0.3333, 0.2397], ["H", 0.3333, 1.0, 0.2619], ["H", 0.1667, 0.1667, 0.2619], ["H", 0.3333, 0.5, 0.2619], ["H", 0.5, 0.8333, 0.2619], ["H", 0.6667, 0.6667, 0.2619], ["H", 0.6667, 0.1667, 0.2619], ["H", 0.8333, 0.5, 0.2619], ["H", 0.0, 0.8333, 0.2619], ["H", 1.0, 0.3333, 0.2619], ["O", 0.7599, 0.5537, 0.7582], ["Y", 0.5213, 0.0016, 0.868], ["O", 0.0054, 0.9688, 0.6468], ["Y", 0.4573, 0.1333, 0.6762], ["O", 0.8028, 0.4792, 0.8787], ["Y", 0.6873, 0.5108, 0.6769], ["O", 0.9795, 0.7441, 0.9096], ["O", 0.5194, 0.4942, 0.7084], ["O", 0.5305, 0.0024, 0.958], ["O", 0.0079, 0.5329, 0.9622], ["O", 0.9199, 0.2746, 0.7249], ["O", 0.4026, 0.1563, 0.7219], ["Y", 0.1999, 0.1157, 0.7412], ["O", 0.1613, 0.676, 0.8473], ["O", 0.5151, 0.5042, 0.6499], ["O", 0.1899, 0.166, 0.9052], ["Y", 0.6178, 0.7631, 0.8689], ["Y", 0.5089, 0.8641, 0.6787], ["O", 0.6803, 0.1471, 0.9047], ["O", 0.191, 0.3583, 0.6486], ["O", 0.5693, 0.8768, 0.8372], ["Y", 0.5389, 0.3635, 0.7417], ["O", 0.0414, 0.6749, 0.7113], ["O", 0.8505, 0.3608, 0.7977], ["O", 0.6512, 0.3083, 0.6518], ["Y", 0.8555, 0.3135, 0.8762], ["O", 0.1776, 0.883, 0.9608], ["O", 0.6127, 0.2387, 0.7644], ["Y", 0.1487, 0.0619, 0.9446], ["O", 0.4368, 0.5468, 0.8522], ["O", 0.4234, 0.7643, 0.8928], ["O", 0.2179, 0.2932, 0.7077], ["O", 0.8804, 0.1552, 0.6527], ["Y", 0.8513, 0.0437, 0.7418], ["Y", 0.8472, 0.4053, 0.7508], ["Y", 0.8244, 0.8613, 0.6749], ["O", 0.8137, 0.6431, 0.9612], ["O", 0.6775, 0.3398, 0.9567], ["Y", 0.0499, 0.5209, 0.8106], ["O", 0.6762, 0.8784, 0.7101], ["La", 0.1124, 0.7114, 0.6671], ["Y", 0.1011, 0.4168, 0.9433], ["O", 0.6757, 0.0185, 0.7668], ["O", 0.4831, 0.5194, 0.9608], ["O", 0.9685, 0.6823, 0.8101], ["O", 0.3835, 0.8603, 0.7736], ["Y", 0.3535, 0.4949, 0.6793], ["O", 0.7617, 0.6986, 0.8482], ["Y", 0.4727, 0.6801, 0.9341], ["Y", 0.2444, 0.5463, 0.871], ["Y", 0.8523, 0.5125, 0.9321], ["O", 0.7206, 0.3813, 0.7092], ["O", 0.2935, 0.6527, 0.9596], ["Y", 0.5532, 0.8389, 0.7928], ["O", 0.3476, 0.3161, 0.7656], ["O", 0.6488, 0.8308, 0.6487], ["O", 0.7517, 0.9136, 0.9021], ["La", 0.2145, 0.7774, 0.9237], ["O", 0.1515, 0.9059, 0.7585], ["O", 0.4171, 0.0682, 0.8346], ["O", 0.9421, 0.9673, 0.9607], ["O", 0.3569, 0.6297, 0.7205], ["Y", 0.7556, 0.6481, 0.8002], ["O", 0.7042, 0.1741, 0.8462], ["O", 0.6219, 0.0923, 0.6966], ["O", 0.5966, 0.4265, 0.8197], ["O", 0.8564, 0.6804, 0.6501], ["Y", 0.9362, 0.7684, 0.7388], ["O", 0.3009, 0.1564, 0.6513], ["Y", 0.735, 0.0359, 0.9379], ["O", 0.9776, 0.4865, 0.6527], ["O", 0.1848, 0.2885, 0.9611], ["Y", 0.6029, 0.6863, 0.7344], ["Y", 0.3961, 0.4317, 0.8092], ["O", 0.7785, 0.6996, 0.7057], ["Y", 0.28, 0.1178, 0.8686], ["O", 0.3663, 0.1865, 0.9595], ["La", 0.1729, 0.399, 0.7476], ["Y", 0.3758, 0.3615, 0.9283], ["Y", 0.0604, 0.2216, 0.817], ["Y", 0.1089, 0.164, 0.6702], ["O", 0.1124, 0.9266, 0.8488], ["O", 0.1941, 0.4293, 0.7994], ["O", 0.4802, 0.2923, 0.895], ["Y", 0.8141, 0.7871, 0.9303], ["O", 0.6581, 0.8261, 0.9597], ["O", 0.2867, 0.4847, 0.913], ["O", 0.3249, 0.6692, 0.654], ["O", 0.8893, 0.2193, 0.9594], ["Y", 0.8186, 0.2786, 0.6815], ["La", 0.2128, 0.8883, 0.8094], ["Y", 0.9681, 0.7111, 0.861], ["O", 0.9986, 0.9944, 0.7117], ["O", 0.5375, 0.6333, 0.7833], ["Y", 0.5173, 0.1611, 0.9309], ["O", 0.8014, 0.8293, 0.7648], ["O", 0.4492, 0.975, 0.6469], ["Y", 0.6077, 0.4769, 0.8688], ["O", 0.6126, 0.6151, 0.9056], ["O", 0.044, 0.1591, 0.7692], ["O", 0.2431, 0.2346, 0.8324], ["O", 0.3516, 0.9937, 0.9], ["Y", 0.6292, 0.2445, 0.8116], ["O", 0.3453, 0.8884, 0.7034], ["Y", 0.2351, 0.741, 0.7382], ["O", 0.031, 0.4797, 0.9051], ["O", 0.0799, 0.5501, 0.7621], ["O", 0.039, 0.3638, 0.8481], ["Y", 0.5227, 0.0462, 0.7401]]}, "definitions": "The barrier for holes is the channel's valence edge less the insulator's, and that for electrons is the insulator's conduction edge less the channel's. By our own rule, the glass's valence edge passes over one filled level for every 20 anions, which in oxides usually puts it 0.2 to 0.7 eV under the highest, and with nitrogen can put it further. Its conduction edge passes over up to as many empty levels that are spread over fewer than ten atoms.", "run_times": ["r²SCAN and HSE06 on the channel's crystal (4 atoms): 11 s on 16 vCPUs (Intel Xeon).", "melt, quench and vibrations of the glass with PET-MAD, 6 runs (100 atoms): 885 to 1,551 s each on 4 vCPUs (AMD EPYC, Intel Xeon).", "r²SCAN relaxation of the glass in the DFT code, 6 runs (100 atoms): 104 to 495 s each on 16 vCPUs (AMD EPYC, Intel Xeon).", "levels of the glass in the DFT code, once with HSE06 and twice with dielectric-dependent PBE0, 6 runs (100 atoms): 211 to 516 s each on 16 vCPUs (AMD EPYC, Intel Xeon).", "melt and quench of the insulator on the channel with PET-MAD, 10 runs (277 atoms): 616 to 2,309 s each on 16 vCPUs (AMD EPYC, Intel Xeon).", "r²SCAN relaxation of the stack in the DFT code, 10 runs (367 atoms): 325 to 949 s each on 16 vCPUs (AMD EPYC, Intel Xeon)."]}